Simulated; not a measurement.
{"film": "amorphous Ga–Zn oxide (Ga:Zn = 1:1)", "defect": "one H in an oxygen vacancy", "method": "Plane-wave PAW DFT in VASP 6.6.1, with the potentials In_d, Ga_d_GW, Zn, O and H, at 450 eV, in a periodic amorphous cell of about 72 metal atoms, made self-consistent at the one k-point (¼, ¼, ¼). Each run begins with a rough one in PBEsol, which in a charged cell gives a BRMIX warning, as it starts from neutral atoms. Every run is a single point at a structure that r²SCAN relaxed in our DFT code, in a cell that a learned potential had quenched. A defect's structure is a minimum from a search about one site. It needn't be the lowest there, nor its charge the stable one. The cell has one defect for about 100 O, and a uniform background cancels any charge. Its O are matched to the perfect film's by the least movement, which also names any vacant site, and a distance from the defect is from the nearest of that site and its H. r²SCAN and LAK are meta-GGAs, and HSE06 is a screened hybrid. A shift is a core electron's binding energy, as XPS sees it, less its element's mean in the perfect cell. An initial-state shift has no hole, and is that of the depth of r²SCAN's 1s level, for the metals too. A shift with the hole comes from the cost in total energy of taking an electron from one atom's O 1s, In 3d, Ga 2p or Zn 2p shell and out of the cell, while the valence electrons relax, without spin, and the atoms and the other core electrons are held. That cost less the 1s level's depth is set against its mean over eight O, or two atoms of that metal, drawn at random from the perfect cell, and the difference is added to the initial-state shift. A defect's cell is aligned with the perfect one on the levels of the half of the atoms that lie furthest from the defect. The atoms described are any hydroxyl's O, the nearest metal to any H on metal and, where electrons are trapped, the nearby metal or pair of metals whose spheres gain most s electrons in r²SCAN. Beside an H, those must also match the metals that hold the electrons in our DFT code. If that leaves no O or no metal, the most changed one is added, which is that within 4 Å whose 1s level the defect moves most, up or down. In, Ga and Zn count as bonded to O within 2.65, 2.35 and 2.5 Å, and to H within 2.45, 2.2 and 2.25, and H to O within 1.3.", "film's_making": "The film is modelled by 8 cubic, periodic and stoichiometric cells of 162 atoms, with no surface and no hydrogen of their own. A learned potential cooled each from a melt, at 10 K/ps from 1,900 to 700 K, at no pressure. r²SCAN relaxed the cells to zero pressure, though a cube keeps a shear stress of about 1 GPa, and aged them: it put a vacancy (neutral, and +2) or a proton at each O, or a hydride beside each metal atom, relaxed, undid that and relaxed again, and kept any form that was over 0.04 eV lower with no O–O or metal–metal bond. A wider search can still find lower ones. A sputtered or ALD film isn't made so, and its structure may differ.", "known_errors": "An initial-state shift can have the wrong sign beside a defect: in our first 450 or so defects, r²SCAN's hole added 0.4 to 1.0 eV at a hydroxyl, and took 0.3 to 1.0 eV from a metal with trapped electrons, 0.2 ± 0.1 from a hydride's metal and 0.1 ± 0.2 from an O beside a vacancy. Beside a charged defect that was alone, with no free carriers, the shifts would be roughly 0.2 eV higher for each positive charge and lower for each negative one, which can be 100% of them, and that isn't added. The few drawn atoms leave the zero of the shifts with a hole unsure by about 0.04 eV, or 8% of a shift of 0.5 eV. In five defects' cells, a cutoff of 600 eV or four k-points moved r²SCAN's shifts by at most 0.01 eV, or 2% of their mean size. Between gases, such shifts were within about 5% of those of PySCF with all electrons, though each metal had only two or three gases. No larger cell was tried, and no second code has repeated a film.", "lab_check": "Against hydroxyls' measured O 1s shifts in eight crystalline hydroxides and oxyhydroxides, r²SCAN's were 14% (0.16 eV) off on average, mostly too small, which passes our bar of 25%. LAK's and HSE06's were 12% off. In amorphous InGaZnO₄, ZnGa₂O₄ and ZnAl₂O₄, seven separations of O 1s from a metal's line, less the same in that metal's own oxide, were 92% (0.23 eV) off in r²SCAN, which misses that bar, though the sources themselves scatter by 0.1 to 0.3 eV. The shifts of metal–metal bonds in GaSe and InSe had the right sign and were 33% too small, but are too few for a test. No shift at a vacancy or a hydride was checked.", "series": "XPS shifts: single H atoms in oxygen vacancies in amorphous Ga–Zn oxide (Ga:Zn = 1:1)", "cell": {"name": "cell 5, site 148", "atoms_with_no_defect": "Ga36 Zn36 O90", "side_Å": 12.7, "film's_density_g/cm³": 5.17}, "charge": "+1", "hydrogen_is": "H on metal", "metals_about_the_vacant_site_in_the_perfect_film": "Ga2Zn", "atoms_within_4_Å_of_the_defect_or_described_below,_by_their_numbers_in_this_cell,_xyz_in_Å": "the vacant site: 0.29 -0.15 -0.02; H 161: 0.00 0.00 0.00; Ga 4: -0.91 0.57 1.11; Ga 31: 1.91 -1.96 1.12; O 160: -1.67 -0.34 -2.18; O 151: 0.22 1.75 2.14; O 134: 1.28 -2.74 -0.37; O 153: -1.75 -0.58 2.25; O 139: -2.46 1.54 0.43; Zn 53: 1.31 2.61 0.44; O 78: 2.77 1.44 -0.52; O 99: 1.47 -1.06 2.66; O 108: -0.24 3.18 -0.46; Ga 1: -2.83 0.92 -1.46; O 83: 3.44 -1.15 0.54; Zn 48: -0.30 0.53 -3.39; O 92: -1.86 -2.94 0.17; Ga 11: -0.35 -3.62 -0.57; Ga 12: -1.97 -2.37 1.88; Zn 37: 1.38 0.69 3.46; Ga 16: 3.87 -0.35 -1.21; O 133: 0.67 2.22 -3.05; Zn 67: 2.46 1.95 -2.39; O 105: 1.05 -0.80 -3.85", "atoms": [{"line": "O 1s of atom 151", "is": "the most changed O within 4 Å", "neighbours_(and_how_many_O_each_metal_has)": "Ga at 1.90 Å (4 O), Ga at 1.93 Å (3 O), Zn at 2.06 Å (4 O), Zn at 2.20 Å (4 O)", "from_the_defect_Å": 2.77, "in_the_perfect_film": "Ga at 1.84 Å (4 O), Ga at 1.85 Å (4 O), Zn at 2.00 Å (4 O)", "moved_from_there_Å": 0.13, "initial-state_shift_in_r²SCAN_eV": 1.03, "of_which_the_change_from_the_perfect_film_eV": 0.66, "shift_with_the_hole_eV": {"r²SCAN": 0.89, "LAK": 0.9, "HSE06": 0.93}}, {"line": "Ga 2p of atom 4", "is": "the nearest metal to an H on metal", "neighbours": "O at 1.82, 1.93 and 1.94 Å; H at 1.54 Å; nearest metal Zn at 3.09 Å", "from_the_defect_Å": 1.54, "in_the_perfect_film": "O at 1.83, 1.83, 1.84 and 1.92 Å; nearest metal Ga at 3.10 Å", "moved_from_there_Å": 0.08, "initial-state_shift_in_r²SCAN_eV": 0.56, "of_which_the_change_from_the_perfect_film_eV": 0.18, "shift_with_the_hole_eV": {"r²SCAN": 0.43, "LAK": 0.46, "HSE06": 0.44}}], "other_atoms_within_4_Å": {"columns": "the atom (and its neighbours), its distance from the defect in Å, its initial-state shift in r²SCAN, and the change in that from the perfect film, in eV", "rows": ["Ga 31 (4 O) 2.68 0.82 0.57", "O 160 (Ga2Zn) 2.76 0.07 -0.13", "O 134 (Ga2Zn) 2.79 0.45 0.36", "O 153 (Ga2Zn) 2.90 0.12 0.05", "O 139 (Ga3Zn) 2.93 1.19 -0.06", "Zn 53 (4 O, was 3 O) 2.95 0.64 -0.05", "O 78 (Ga2Zn2, was Ga2Zn) 2.99 0.22 0.54", "O 99 (Ga2Zn) 3.07 0.76 0.22", "O 108 (GaZn2) 3.23 -0.18 0.11", "Ga 1 (4 O) 3.32 0.10 -0.27", "O 83 (Ga3) 3.35 0.73 0.34", "Zn 48 (4 O) 3.45 -0.15 -0.01", "O 92 (Ga2Zn) 3.48 -0.32 -0.03", "Ga 11 (4 O) 3.57 -0.09 -0.08", "Ga 12 (4 O) 3.61 -0.13 0.13", "Zn 37 (4 O) 3.74 0.46 0.25", "Ga 16 (5 O) 3.78 0.38 0.37", "O 133 (GaZn3, was GaZn2) 3.83 -0.11 0.39", "Zn 67 (4 O) 3.84 -0.15 0.04", "O 105 (GaZn2) 3.96 -0.46 -0.11"]}, "initial-state_shifts_in_r²SCAN_of_the_cell's_89_O": {"mean_change_from_the_perfect_film_of_the_12_within_4_Å_eV": 0.19, "greatest_eV": {"here": 1.19, "at_the_same_sites_in_the_perfect_film": 1.25}, "number_over_+0.8_eV": {"here": 3, "at_the_same_sites_in_the_perfect_film": 1}}, "rough_addition_to_the_shifts_beside_the_defect_if_it_were_alone,_with_no_background_or_free_carriers,_as_a_point_charge_in_the_film's_calculated_static_permittivity_eV": 0.24, "mean_seconds_for_one_hole_on_16_vCPUs,_with_the_last_two_starting_from_r²SCAN's_orbitals": {"the start in PBEsol": 204, "r²SCAN": 244, "LAK": 258, "HSE06": 2476}, "run_times": ["r²SCAN ground state, with core levels and field gradients, in VASP, 2 runs (162 atoms): 480 to 818 s each on 16 vCPUs (AMD EPYC).", "single points with a core hole in r²SCAN, then LAK, then HSE06, in VASP, 2 runs (162 atoms): 3,017 to 3,351 s each on 16 vCPUs (AMD EPYC, Intel Xeon).", "LAK ground state, with core levels and field gradients, in VASP (162 atoms): 633 s on 16 vCPUs (AMD EPYC).", "HSE06 ground state, with core levels and field gradients, in VASP (162 atoms): 3,994 s on 16 vCPUs (AMD EPYC)."]}